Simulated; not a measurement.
{"material": "amorphous SiO₂/largely crystalline HfO₂ with an oxide layer of Ge, at 3.6×10¹⁴ cations/cm²", "family": "thinner and thicker dipole layers between amorphous silica and largely crystalline hafnia", "design": {"dopant": "Ge", "codopant": null, "share": 50, "cations": 4}, "added_cations_1e14_per_cm2": {"Ge": 3.63}, "method": "Learned potentials made this structure. NEP89 quenched the two films, and PET-MAD relaxed them, and then, with every mass set to 25 u, melted the middle of the stack at 5000 K, held it at 3200 K for 4.5 ps, cooled it to 1400 K in 9 ps and then to 100 K, and relaxed it. r²SCAN at 500 eV (PAW, Γ point, dipole correction) then relaxed it for up to 12 steps, towards 0.12 eV/Å. Atoms tagged 0 stayed where the potentials put them, and those tagged 2 moved as one body. The undoped stacks' and crystalline oxides' values were calculated beforehand in the DFT code, with the same PAW files. A threshold shift is the vacuum step of a blank, which is the same stack with a layer of HfO₂, less this stack's. The blank's layer has as many cations as this one. What HSE06 adds to the blank is taken from a blank with eight. No cell was tested for whether bonds still join the silica to the hafnia.", "check_against_measurements": "At this dose the method failed its check. With La, Al and Y, mean shifts from the blank were 0.165 V off, where predicting no shift gives 0.166, though the three came out in the measured order. From the stack with no layer, which wasn't the check's zero, they were 0.05 V off. The measured values were interpolated or scaled from other doses, and the other elements and quantities are unchecked at this one. No measured shift was compared for Ge.", "limits": "There is no silicon channel, gate metal or fixed charge, and the layer was put at the interface by hand. The potentials have no explicit long-range electrostatics. PET-MAD's energies favour large dipoles more than r²SCAN's do, so it probably exaggerates differences between layers. The slab's free faces can set its gap. The melt's height is fixed by an assumed volume for each oxide, which the added thickness mostly repeats.", "note": "This is one small glass. Its step scatters from glass to glass by 0.6 to 1.2 V, depending on the layer, so only the mean of many is a prediction. A state's shares are as the DFT code divides it among the atoms, and another division would give other shares.", "zero_of_the_shifts": "The blank only adds HfO₂ to HfO₂, which should shift nothing, yet its vacuum step lies 0.21 ± 0.05 V from that of the stack with no layer, for an unknown cause. So the zero of these shifts is unsure by about that much, and those from the blank were mostly more negative than the measured ones.", "threshold_shift_of_all_cells_V": {"mean": 0.013, "standard_error": 0.075, "cells": 125, "mean_from_the_stack_with_no_layer": 0.232}, "r2SCAN": {"vacuum_step_hafnia_less_silica_eV": -0.793, "slab_gap_eV": 3.875, "highest_filled_state_shares": {"O": 0.95, "Si": 0.0, "Hf": 0.05, "Ge": 0.0}, "lowest_empty_state_shares": {"O": 0.48, "Si": 0.01, "Hf": 0.37, "Ge": 0.15}, "threshold_shift_V": 0.1, "largest_force_left_eV_per_angstrom": 0.069, "dopants": {"Ge": {"effective_coordination_number": 4.01, "oxygen_bond_angstrom": 1.77, "share_of_its_oxygens_on_Si": 0.24, "share_of_its_oxygens_on_Hf": 0.82}}, "Si_O_Si_bridges": 42, "oxygens_on_one_Si": 12, "O_O_bonds": 0}, "structure_from_the_learned_potentials": {"cell_angstrom": [10.5, 10.5, 28.0], "elements": "O Si O O Si O O O O O O O Si Si O O Si Si O O Si O O O O O O Si Si O Si Si O Si Si Si O Si O O O Si Si O O O O O Si Si O O Si Si O O O O O O Si O O O O Si O O O O Si O O O O Hf O O Hf O O O O O O O Hf O O O O O O Hf O O O O Hf O O O Hf Hf O O Hf Hf O O O O O O O O Hf O Hf O Hf Hf O Hf O Hf O Hf O Hf Hf O Hf O O Hf O Hf Hf O O Hf O Hf O O Ge Ge O O O O O Ge Ge O", "tags": "111010100010011100000100100111111011000101011111000100100001010010110010122222112211112221212122112212111122211111121222122221212111212122211211111111111111", "positions_angstrom": [[2.214, 5.268, 10.254], [2.362, 9.311, 12.011], [10.178, 1.771, 11.091], [10.174, 3.996, 5.387], [4.716, 3.968, 11.753], [6.128, 1.006, 5.865], [5.513, 1.34, 10.298], [4.032, 7.667, 8.489], [0.287, 7.834, 7.703], [8.171, 8.088, 8.053], [5.088, 2.857, 12.858], [9.475, 1.37, 5.779], [5.433, 10.312, 6.76], [2.825, 3.932, 9.512], [9.843, 8.573, 10.106], [8.746, 10.245, 11.781], [9.619, 8.668, 8.453], [2.504, 10.096, 7.021], [2.319, 4.42, 5.766], [2.261, 8.677, 6.219], [0.765, 8.012, 6.159], [7.151, 6.907, 10.217], [1.303, 0.606, 6.648], [10.314, 9.224, 5.548], [7.522, 6.034, 12.909], [5.412, 8.695, 6.442], [7.575, 3.194, 5.689], [2.008, 5.082, 11.878], [4.879, 0.134, 11.21], [3.962, 3.342, 10.484], [6.584, 6.248, 11.592], [8.662, 1.267, 11.235], [10.049, 4.158, 10.027], [4.936, 7.294, 7.184], [4.093, 5.163, 15.629], [0.534, 3.045, 10.67], [6.409, 2.52, 7.992], [6.594, 1.3, 9.053], [6.242, 6.45, 7.632], [1.654, 2.79, 9.503], [8.523, 5.543, 8.611], [9.961, 9.188, 11.629], [10.264, 0.127, 6.432], [8.035, 1.279, 9.74], [1.267, 3.626, 12.002], [3.367, 0.102, 11.856], [6.323, 6.858, 16.61], [5.326, 7.178, 11.986], [9.132, 2.937, 6.096], [0.816, 5.0, 6.02], [6.099, 10.469, 8.242], [2.604, 8.281, 10.75], [6.217, 2.586, 6.366], [9.75, 4.507, 8.485], [1.206, 6.167, 12.701], [9.269, 3.171, 7.7], [0.504, 5.069, 7.618], [4.152, 6.164, 6.308], [0.719, 6.55, 5.455], [4.822, 9.39, 10.188], [3.755, 4.588, 6.539], [3.589, 4.999, 12.42], [2.544, 9.824, 8.613], [3.454, 4.271, 8.102], [0.89, 9.913, 11.809], [7.463, 6.754, 8.624], [6.004, 4.765, 11.222], [7.828, 2.152, 12.304], [3.888, 0.28, 6.619], [4.923, 3.544, 6.04], [3.484, 8.787, 9.49], [9.679, 10.195, 7.895], [7.422, 1.832, 17.641], [2.743, 2.519, 20.593], [0.017, 2.51, 20.787], [4.147, 7.76, 21.083], [2.775, 0.762, 22.544], [8.027, 0.762, 22.544], [4.086, 2.754, 18.009], [8.572, 6.158, 17.247], [0.011, 6.007, 20.792], [8.021, 4.261, 22.558], [2.897, 5.919, 14.733], [9.991, 0.705, 18.837], [9.102, 0.298, 15.042], [2.283, 2.466, 17.631], [9.394, 4.257, 21.083], [2.771, 4.259, 22.553], [0.336, 0.755, 22.602], [6.257, 4.138, 18.607], [2.734, 6.004, 20.596], [0.109, 8.557, 15.719], [7.984, 6.005, 20.597], [2.242, 6.118, 18.366], [7.994, 2.521, 20.597], [0.018, 9.505, 20.784], [1.703, 10.422, 17.573], [5.349, 5.602, 14.65], [1.485, 2.51, 22.175], [8.024, 7.758, 22.548], [8.154, 9.114, 17.182], [5.582, 7.765, 22.613], [0.953, 6.846, 14.594], [0.54, 2.436, 18.453], [6.637, 1.567, 14.833], [4.128, 0.879, 18.935], [4.147, 4.261, 21.082], [6.736, 2.513, 22.18], [5.263, 9.51, 20.791], [4.263, 3.651, 16.168], [8.088, 4.044, 15.615], [5.864, 0.116, 12.507], [6.664, 7.554, 19.037], [0.906, 4.566, 18.459], [7.857, 8.083, 14.811], [0.332, 7.758, 22.608], [8.287, 2.032, 15.852], [5.587, 0.761, 22.605], [9.399, 7.756, 21.08], [5.58, 4.261, 22.611], [3.254, 9.53, 18.414], [4.153, 0.763, 21.079], [2.772, 7.758, 22.55], [6.731, 6.01, 22.183], [5.268, 2.514, 20.79], [6.221, 8.779, 16.125], [5.26, 6.013, 20.796], [0.062, 9.377, 17.798], [2.741, 9.508, 20.594], [5.448, 6.116, 18.428], [7.603, 5.954, 14.894], [4.713, 9.452, 17.118], [1.484, 9.505, 22.175], [9.891, 8.374, 13.101], [7.993, 9.508, 20.595], [9.998, 4.878, 16.817], [0.33, 4.257, 22.609], [9.404, 0.757, 21.077], [6.734, 9.51, 22.177], [1.602, 8.052, 18.327], [9.626, 7.904, 18.972], [1.48, 6.005, 22.179], [3.997, 7.508, 19.002], [4.213, 7.148, 13.558], [3.844, 4.517, 18.967], [2.545, 8.405, 13.367], [7.603, 3.084, 18.825], [8.124, 7.618, 18.131], [9.755, 5.841, 14.866], [10.142, 2.763, 16.667], [1.132, 6.068, 16.526], [3.881, 6.053, 17.006], [9.171, 3.854, 18.834], [6.345, 1.68, 13.145], [9.27, 9.109, 14.662], [5.146, 8.482, 14.547]]}, "structure_after_r2SCAN": {"cell_angstrom": [10.5, 10.5, 28.0], "elements": "O Si O O Si O O O O O O O Si Si O O Si Si O O Si O O O O O O Si Si O Si Si O Si Si Si O Si O O O Si Si O O O O O Si Si O O Si Si O O O O O O Si O O O O Si O O O O Si O O O O Hf O O Hf O O O O O O O Hf O O O O O O Hf O O O O Hf O O O Hf Hf O O Hf Hf O O O O O O O O Hf O Hf O Hf Hf O Hf O Hf O Hf O Hf Hf O Hf O O Hf O Hf Hf O O Hf O Hf O O Ge Ge O O O O O Ge Ge O", "tags": "111010100010011100000100100111111011000101011111000100100001010010110010122222112211112221212122112212111122211111121222122221212111212122211211111111111111", "positions_angstrom": [[2.26, 5.334, 10.239], [2.273, 9.543, 11.895], [10.114, 1.933, 11.216], [10.174, 3.996, 5.387], [4.721, 4.053, 11.834], [6.128, 1.006, 5.865], [5.46, 1.423, 10.221], [4.032, 7.667, 8.489], [0.287, 7.834, 7.703], [8.171, 8.088, 8.053], [5.058, 2.897, 12.928], [9.475, 1.37, 5.779], [5.433, 10.312, 6.76], [2.864, 3.975, 9.546], [9.797, 8.581, 10.096], [8.703, 10.33, 11.755], [9.619, 8.668, 8.453], [2.504, 10.096, 7.021], [2.319, 4.42, 5.766], [2.261, 8.677, 6.219], [0.765, 8.012, 6.159], [7.103, 6.956, 10.168], [1.303, 0.606, 6.648], [10.314, 9.224, 5.548], [7.541, 6.451, 12.811], [5.412, 8.695, 6.442], [7.575, 3.194, 5.689], [2.02, 5.22, 11.865], [4.83, 0.231, 11.114], [4.037, 3.451, 10.511], [6.53, 6.399, 11.568], [8.617, 1.378, 11.294], [10.069, 4.215, 10.024], [4.936, 7.294, 7.184], [4.075, 5.638, 15.429], [0.536, 3.141, 10.74], [6.409, 2.52, 7.992], [6.594, 1.3, 9.053], [6.242, 6.45, 7.632], [1.692, 2.827, 9.618], [8.523, 5.543, 8.611], [9.937, 9.306, 11.553], [10.264, 0.127, 6.432], [8.009, 1.363, 9.789], [1.233, 3.796, 12.051], [3.312, 0.292, 11.72], [6.327, 7.662, 16.401], [5.212, 7.291, 11.811], [9.132, 2.937, 6.096], [0.816, 5.0, 6.02], [6.099, 10.469, 8.242], [2.62, 8.372, 10.782], [6.217, 2.586, 6.366], [9.75, 4.507, 8.485], [1.234, 6.412, 12.543], [9.269, 3.171, 7.7], [0.504, 5.069, 7.618], [4.152, 6.164, 6.308], [0.719, 6.55, 5.455], [4.809, 9.448, 10.151], [3.755, 4.588, 6.539], [3.57, 5.06, 12.458], [2.544, 9.824, 8.613], [3.454, 4.271, 8.102], [0.832, 10.118, 11.54], [7.463, 6.754, 8.624], [6.045, 4.848, 11.406], [7.75, 2.209, 12.393], [3.888, 0.28, 6.619], [4.923, 3.544, 6.04], [3.49, 8.797, 9.48], [9.679, 10.195, 7.895], [7.294, 2.401, 17.349], [2.6, 3.107, 20.249], [-0.126, 3.099, 20.444], [4.004, 8.349, 20.739], [2.632, 1.35, 22.2], [7.884, 1.351, 22.201], [4.072, 3.322, 17.74], [8.479, 6.694, 16.86], [-0.132, 6.596, 20.448], [7.878, 4.85, 22.215], [2.849, 6.306, 14.544], [9.729, 1.3, 18.561], [9.251, 0.842, 14.718], [2.308, 3.07, 17.192], [9.251, 4.846, 20.74], [2.628, 4.848, 22.21], [0.194, 1.344, 22.259], [6.139, 4.735, 18.274], [2.592, 6.593, 20.252], [0.044, 9.041, 15.603], [7.842, 6.594, 20.254], [2.17, 6.66, 18.075], [7.851, 3.11, 20.254], [-0.125, 10.094, 20.44], [1.461, 11.217, 17.622], [5.345, 6.14, 14.506], [1.342, 3.098, 21.832], [7.881, 8.347, 22.205], [8.115, 9.783, 16.825], [5.44, 8.354, 22.269], [0.864, 7.268, 14.366], [0.628, 2.79, 18.146], [6.567, 1.272, 14.848], [4.027, 1.431, 18.617], [4.004, 4.85, 20.739], [6.593, 3.102, 21.836], [5.121, 10.098, 20.448], [4.348, 4.14, 15.909], [7.908, 4.404, 15.297], [5.826, 0.166, 12.388], [6.593, 8.179, 18.792], [0.874, 5.017, 18.203], [7.782, 8.656, 14.515], [0.19, 8.347, 22.264], [8.286, 2.486, 15.625], [5.444, 1.35, 22.262], [9.256, 8.345, 20.736], [5.437, 4.85, 22.268], [3.117, 10.125, 18.086], [4.01, 1.352, 20.736], [2.629, 8.347, 22.207], [6.588, 6.599, 21.84], [5.125, 3.102, 20.446], [6.101, 9.642, 15.669], [5.118, 6.602, 20.453], [-0.128, 9.935, 17.613], [2.599, 10.097, 20.251], [5.389, 6.757, 18.177], [7.548, 6.472, 14.788], [4.511, 10.061, 16.7], [1.341, 10.094, 21.832], [9.997, 8.627, 13.073], [7.851, 10.097, 20.252], [9.959, 5.349, 16.657], [0.187, 4.846, 22.266], [9.261, 1.346, 20.734], [6.591, 10.099, 21.834], [1.512, 8.672, 17.979], [9.411, 8.435, 18.613], [1.337, 6.594, 21.836], [3.89, 8.114, 18.668], [4.12, 7.516, 13.37], [3.724, 5.095, 18.66], [2.382, 8.753, 13.315], [7.495, 3.683, 18.496], [7.906, 8.208, 17.656], [9.707, 6.216, 14.676], [10.056, 3.224, 16.446], [1.064, 6.58, 16.319], [3.856, 6.597, 16.741], [9.016, 4.52, 18.51], [6.259, 1.66, 13.165], [9.245, 9.607, 14.535], [5.036, 8.929, 14.24]]}, "run_times": ["melt and quench of 2 cells with the learned potential PET-MAD, 64 runs (156 atoms): 2,518 to 5,607 s each on 4 vCPUs (AMD EPYC, Intel Xeon).", "r²SCAN relaxation, 128 runs (156 atoms): 89 to 1,239 s each on 16 vCPUs (AMD EPYC, Intel Xeon).", "HSE06 single point, 3 runs (156 atoms): 444 to 1,556 s each on 16 vCPUs (AMD EPYC, Intel Xeon)."]}